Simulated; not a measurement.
{"material": "amorphous Hf₀.₉Al₀.₁O₁.₉₅ on Si", "family": "amorphous insulators on silicon, germanium and other cubic channels", "design": {"channel": "Si", "host": "Hf", "guest": "Al", "share": 0.1, "nitrogen": 0}, "what": "one cell of amorphous Hf₀.₉Al₀.₁O₁.₉₅", "formula": "Al4Hf31O68", "method": "Quenched from the melt with the learned potential PET-MAD, which also gave the vibrations, and relaxed with its cell in r²SCAN (our DFT code). The gap with vibrations is from one snapshot, so its difference from the gap at rest is noisy. A gap is at Γ. It passes over one filled level for every 20 anions, and up to as many empty ones that are spread over fewer than ten atoms. The optical permittivity is from r²SCAN in VASP.", "check_against_measurements": {"summary": "This method failed its check, against internal photoemission from one group on 12 channels and photoemission from seven groups on silicon. Between channels, a change in the insulator's conduction edge over the channel's valence edge was 0.68 eV off (root mean square), where 0.5 was allowed and predicting no change gives 0.70. A change of insulator was 0.69 eV off for electrons, against 0.64, and 0.87 for holes, against 0.92. Without silica, both were about twice as far off as predicting no change. Against internal photoemission, the conduction edges of insulators other than silica lay 0.5 eV too low on silicon, on average, and 0.5 eV too high on germanium. Barriers for holes were 0.7 eV too high on average, and Al₂O₃'s and HfO₂'s on silicon 0.9 to 2.3 eV too high. Nine of the alloy channels weren't compared, SiGe among them. The channel's gap, which the barrier for electrons subtracts, is unchecked, as are the density, the permittivity and the bonds.", "properties": {}}, "caveats": ["By our own rule, a cell is partly crystallised if its cations' strongest Bragg peak is over half a perfect crystal's. Glassy ones have 0.15 to 0.4 of it, and some lie between.", "The hybrid's gaps of these glasses can miss those of real films by about 2 eV either way. Silica's is 9.9 eV against a measured 8.9 (Afanas'ev and Stesmans, 2000)."], "quench_ps": 13.8, "partly_crystallised": false, "density_g_cm3": 7.915, "optical_permittivity_zz": 3.779, "gap_ev": {"r2scan": 4.652, "hse06": 5.725, "dielectric_dependent_pbe0": 6.618, "dielectric_dependent_pbe0_with_vibrations": 5.947}, "cations": {"Al": {"anions_around": 4.25, "median_bond_angstrom": 1.786}, "Hf": {"anions_around": 6.194, "median_bond_angstrom": 2.095}}, "largest_force_left_ev_angstrom": 0.064, "structure_from_learned_potential": {"lattice_angstrom": [[11.224, 0.0, 0.0], [0.0, 11.224, 0.0], [0.0, 0.0, 11.224]], "sites_fractional": [["O", 0.2688, 0.4002, 0.9009], ["O", 0.7388, 0.2907, 0.972], ["O", 0.0876, 0.5053, 0.735], ["Hf", 0.8318, 0.3313, 0.8053], ["O", 0.6842, 0.0839, 0.5893], ["O", 0.3375, 0.892, 0.3823], ["Hf", 0.9201, 0.9729, 0.0434], ["O", 0.5476, 0.5916, 0.6442], ["O", 0.6887, 0.5791, 0.9982], ["Hf", 0.8946, 0.6588, 0.4109], ["O", 0.723, 0.461, 0.7514], ["O", 0.1309, 0.458, 0.3269], ["O", 0.725, 0.081, 0.1046], ["Al", 0.5737, 0.1901, 0.5737], ["O", 0.4378, 0.4891, 0.4243], ["Hf", 0.9589, 0.1324, 0.3609], ["O", 0.9999, 0.6693, 0.5497], ["Hf", 0.821, 0.0134, 0.7135], ["O", 0.1283, 0.739, 0.8434], ["Hf", 0.6276, 0.0989, 0.2587], ["Hf", 0.0897, 0.8889, 0.2654], ["O", 0.2433, 0.3973, 0.5877], ["Hf", 0.64, 0.4029, 0.0842], ["O", 0.1673, 0.7354, 0.3003], ["O", 0.1003, 0.0191, 0.4023], ["Hf", 0.9156, 0.2848, 0.0702], ["O", 0.086, 0.2824, 0.0069], ["O", 0.07, 0.5512, 0.0477], ["O", 0.8955, 0.4751, 0.4336], ["O", 0.518, 0.2122, 0.9674], ["Hf", 0.1451, 0.5844, 0.2146], ["O", 0.6032, 0.2776, 0.2145], ["Hf", 0.7298, 0.7739, 0.9558], ["O", 0.5408, 0.507, 0.2012], ["Hf", 0.4603, 0.8202, 0.8853], ["O", 0.5095, 0.7479, 0.4757], ["O", 0.3072, 0.9163, 0.8607], ["Hf", 0.4076, 0.3042, 0.8614], ["Al", 0.7605, 0.0053, 0.4762], ["O", 0.2246, 0.9425, 0.159], ["Al", 0.9992, 0.3875, 0.3561], ["Hf", 0.6227, 0.7565, 0.6163], ["Hf", 0.3899, 0.0411, 0.7528], ["Hf", 0.1022, 0.014, 0.5853], ["O", 0.032, 0.2703, 0.4599], ["Hf", 0.0802, 0.3382, 0.6238], ["O", 0.4927, 0.0118, 0.1931], ["O", 0.7938, 0.8513, 0.1128], ["Hf", 0.5744, 0.5471, 0.821], ["Hf", 0.3821, 0.8814, 0.2134], ["Hf", 0.8878, 0.5738, 0.0689], ["Hf", 0.3385, 0.8362, 0.5452], ["O", 0.2968, 0.5506, 0.13], ["O", 0.5324, 0.1787, 0.4162], ["O", 0.2904, 0.6584, 0.6079], ["O", 0.953, 0.6107, 0.2365], ["O", 0.8839, 0.6964, 0.944], ["O", 0.881, 0.353, 0.6304], ["O", 0.6352, 0.7351, 0.802], ["O", 0.9126, 0.4302, 0.9438], ["O", 0.7905, 0.9411, 0.8861], ["O", 0.5065, 0.444, 0.965], ["O", 0.478, 0.188, 0.7006], ["O", 0.9671, 0.035, 0.2042], ["O", 0.4564, 0.4245, 0.7402], ["O", 0.0343, 0.8302, 0.0963], ["Hf", 0.098, 0.1469, 0.861], ["O", 0.8088, 0.4261, 0.1452], ["O", 0.688, 0.9386, 0.3489], ["O", 0.7272, 0.6976, 0.3057], ["O", 0.6149, 0.3397, 0.548], ["O", 0.9171, 0.1394, 0.9644], ["O", 0.0173, 0.2997, 0.7967], ["O", 0.961, 0.2782, 0.2459], ["O", 0.7553, 0.1655, 0.787], ["O", 0.1563, 0.8436, 0.5973], ["O", 0.3402, 0.7806, 0.0436], ["O", 0.0877, 0.9965, 0.9571], ["O", 0.9131, 0.0386, 0.5325], ["O", 0.7826, 0.1336, 0.3687], ["O", 0.2994, 0.0088, 0.6028], ["Hf", 0.7527, 0.4596, 0.5576], ["Hf", 0.1035, 0.4419, 0.908], ["O", 0.9968, 0.0218, 0.7441], ["O", 0.7561, 0.8811, 0.6014], ["O", 0.5413, 0.992, 0.8615], ["O", 0.1374, 0.1735, 0.6645], ["Hf", 0.6587, 0.1142, 0.9414], ["O", 0.4655, 0.7187, 0.2311], ["Hf", 0.1201, 0.6768, 0.6772], ["Hf", 0.5674, 0.6305, 0.3466], ["Hf", 0.549, 0.3571, 0.3699], ["Al", 0.7776, 0.8394, 0.2663], ["O", 0.7531, 0.6426, 0.539], ["O", 0.6725, 0.4781, 0.3884], ["O", 0.9176, 0.8328, 0.3426], ["O", 0.2847, 0.1582, 0.8486], ["Hf", 0.3813, 0.5034, 0.5938], ["O", 0.4654, 0.8582, 0.6818], ["O", 0.4314, 0.6431, 0.8837], ["Hf", 0.1787, 0.8431, 0.9777], ["Hf", 0.4421, 0.6161, 0.0749], ["O", 0.5643, 0.7913, 0.0261]]}, "structure_after_r2scan": {"lattice_angstrom": [[11.087, -0.017, 0.094], [-0.017, 11.56, -0.191], [0.094, -0.191, 11.02]], "sites_fractional": [["O", 0.263, 0.3913, 0.8814], ["O", 0.7418, 0.289, 0.9676], ["O", 0.0871, 0.5096, 0.7319], ["Hf", 0.8338, 0.3288, 0.7979], ["O", 0.6741, 0.0736, 0.592], ["O", 0.3393, 0.8807, 0.3834], ["Hf", 0.9207, 0.982, 0.0481], ["O", 0.5553, 0.5886, 0.6429], ["O", 0.6753, 0.5791, 0.9961], ["Hf", 0.8941, 0.6606, 0.4091], ["O", 0.7276, 0.459, 0.7512], ["O", 0.1263, 0.4579, 0.3078], ["O", 0.7277, 0.087, 0.1049], ["Al", 0.5773, 0.1884, 0.5755], ["O", 0.4384, 0.4867, 0.4286], ["Hf", 0.9588, 0.1341, 0.3683], ["O", 0.9979, 0.6767, 0.5501], ["Hf", 0.8262, 0.0112, 0.7112], ["O", 0.1251, 0.7504, 0.8448], ["Hf", 0.6246, 0.0978, 0.2641], ["Hf", 0.0853, 0.8885, 0.27], ["O", 0.2518, 0.3959, 0.5863], ["Hf", 0.624, 0.3878, 0.0809], ["O", 0.1522, 0.7343, 0.2998], ["O", 0.1019, 0.0208, 0.406], ["Hf", 0.9099, 0.2895, 0.0715], ["O", 0.0833, 0.2917, 0.0094], ["O", 0.0612, 0.5578, 0.0384], ["O", 0.9014, 0.4802, 0.4326], ["O", 0.5252, 0.2273, 0.976], ["Hf", 0.137, 0.5871, 0.2054], ["O", 0.5996, 0.2731, 0.2182], ["Hf", 0.7334, 0.7851, 0.9549], ["O", 0.5335, 0.5009, 0.1986], ["Hf", 0.4614, 0.8177, 0.8856], ["O", 0.507, 0.7382, 0.4787], ["O", 0.3131, 0.9209, 0.8669], ["Hf", 0.4115, 0.3055, 0.8561], ["Al", 0.7577, 0.0001, 0.4763], ["O", 0.2276, 0.9358, 0.1649], ["Al", 0.0002, 0.3855, 0.3531], ["Hf", 0.6266, 0.7536, 0.6165], ["Hf", 0.3974, 0.0401, 0.7608], ["Hf", 0.1141, 0.0132, 0.589], ["O", 0.0426, 0.2747, 0.4537], ["Hf", 0.0897, 0.3342, 0.6216], ["O", 0.493, 0.0082, 0.1942], ["O", 0.7918, 0.8608, 0.1152], ["Hf", 0.58, 0.5471, 0.8224], ["Hf", 0.3884, 0.8748, 0.211], ["Hf", 0.8718, 0.5699, 0.0633], ["Hf", 0.341, 0.8301, 0.5487], ["O", 0.2917, 0.5549, 0.1173], ["O", 0.5276, 0.1783, 0.4194], ["O", 0.2894, 0.6588, 0.6122], ["O", 0.9435, 0.6118, 0.2295], ["O", 0.8752, 0.6906, 0.9412], ["O", 0.8863, 0.3527, 0.6232], ["O", 0.639, 0.7365, 0.8014], ["O", 0.9082, 0.4298, 0.9396], ["O", 0.7986, 0.9418, 0.886], ["O", 0.4979, 0.4456, 0.9611], ["O", 0.4818, 0.19, 0.7078], ["O", 0.9688, 0.0363, 0.213], ["O", 0.4631, 0.4235, 0.7363], ["O", 0.0293, 0.8403, 0.0948], ["Hf", 0.1016, 0.1532, 0.8684], ["O", 0.7938, 0.426, 0.142], ["O", 0.6808, 0.9379, 0.3482], ["O", 0.7221, 0.6967, 0.3048], ["O", 0.6291, 0.331, 0.5467], ["O", 0.9201, 0.1424, 0.9689], ["O", 0.0195, 0.2993, 0.7944], ["O", 0.9465, 0.2759, 0.2494], ["O", 0.7631, 0.1624, 0.7833], ["O", 0.1578, 0.8431, 0.5998], ["O", 0.3397, 0.7788, 0.041], ["O", 0.0934, 0.0067, 0.9625], ["O", 0.9112, 0.0407, 0.5351], ["O", 0.78, 0.1274, 0.374], ["O", 0.3068, 0.0024, 0.6089], ["Hf", 0.7573, 0.4618, 0.5564], ["Hf", 0.1, 0.4442, 0.903], ["O", 0.0039, 0.0264, 0.7458], ["O", 0.7579, 0.879, 0.5976], ["O", 0.5465, 0.9965, 0.8663], ["O", 0.1465, 0.1751, 0.6604], ["Hf", 0.662, 0.1195, 0.942], ["O", 0.4662, 0.7126, 0.2308], ["Hf", 0.1165, 0.6799, 0.6795], ["Hf", 0.5637, 0.6213, 0.3449], ["Hf", 0.5489, 0.3534, 0.3771], ["Al", 0.7713, 0.8357, 0.2683], ["O", 0.7558, 0.6413, 0.5389], ["O", 0.6716, 0.4756, 0.3892], ["O", 0.9113, 0.8326, 0.346], ["O", 0.2903, 0.1555, 0.8564], ["Hf", 0.3827, 0.5084, 0.6003], ["O", 0.4692, 0.8535, 0.6865], ["O", 0.4336, 0.6445, 0.8789], ["Hf", 0.1798, 0.8536, 0.9812], ["Hf", 0.444, 0.6143, 0.0707], ["O", 0.5645, 0.7964, 0.0286]]}, "run_times": ["r²SCAN and HSE06 on the channel's crystal in our DFT code (8 atoms): 26 s on 16 vCPUs (Intel Xeon).", "melt, quench and vibrations of the glass with PET-MAD, 6 runs (103 atoms): 2,058 to 2,235 s each on 4 vCPUs (AMD EPYC).", "r²SCAN relaxation of the glass in our DFT code, 6 runs (103 atoms): 117 to 565 s each on 16 vCPUs (AMD EPYC, Intel Xeon).", "levels of the glass in our DFT code, once with HSE06 and twice with dielectric-dependent PBE0, 6 runs (103 atoms): 446 to 1,844 s each on 16 vCPUs (AMD EPYC, Intel Xeon).", "melt and quench of the insulator on the channel with PET-MAD, 10 runs (216 atoms): 785 to 1,199 s each on 16 vCPUs (AMD EPYC, Intel Xeon).", "r²SCAN relaxation of the stack in our DFT code, 10 runs (216 atoms): 155 to 498 s each on 16 vCPUs (AMD EPYC, Intel Xeon)."]}